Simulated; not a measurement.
{"formula": "Y4Bi3As", "space_group": "Cmmm", "property": "optical response and colour of a metal", "method": {"name": "r²SCAN+rVV10", "program": "dft", "known_error": "In our tests on 21 metals, its reflectance near 633 nm missed the measured one by 4 percentage points in the median, but by 19 to 28 in copper, TiN and AuAl₂, and in an earlier test by 38 in VN."}, "notes": ["The spectrum is that of independent particles, without local fields or spin–orbit coupling. The free electrons' damping isn't calculated, but taken as 0.1 eV. The transitions between bands are smeared by 0.1 eV, and their lifetimes, which would smooth peaks and dips, are left out.", "A reflectance is a flat surface's at normal incidence, and the colour is that of its mirror reflection in daylight. They and ε are means over polarisations. The film is free-standing and has that mean ε, and the sunlight is AM1.5G. The sphere is far smaller than the wavelength, and a value for a range is a mean over photon energy. The dip is the lowest clear local minimum from 390 to 750 nm, and its place is only rough.", "The lowest plasmon is taken as the first energy at which ε₁ rises through zero with an ε₂ under 2, or under 5 if that zero is sharp. The strongest peak of energy loss can lie far higher. Over 8 eV ε₁ often grazes zero, so the plasmon can be many eV wide, and another zero could have counted. Its energy hasn't been tested against measurement."], "structure": {"cell": {"a": 8.756, "b": 12.348, "c": 4.35}, "sites": [["Y", "4g", 0.2353, 0, 0], ["Y", "4j", 0, 0.2421, 0.5], ["Bi", "2c", 0.5, 0, 0.5], ["Bi", "4e", 0.25, 0.25, 0], ["As", "2d", 0, 0, 0.5]], "relaxed_in": "r²SCAN+rVV10", "starting_structure": "a calculated one from the Alexandria database"}, "values": {"unscreened_plasma_energy_of_free_electrons_eV": 2.03, "least_unscreened_plasma_energy_over_polarisations_eV": 1.92, "polarisation_of_plasmon_and_onset": "along b", "lowest_plasmon_eV": 15.19, "interband_onset_eV": null, "reflectance_percent": {"450 nm": 39, "550 nm": 38, "633 nm": 39, "650 nm": 39}, "permittivity_at_633_nm": {"ε1": 8.5, "ε2": 12}, "dip_in_reflectance": {"wavelength_nm": 500, "reflectance_percent": 36}, "interband_ε2": {"0.5 eV": 6.5, "0.75 eV": 1.9, "1 eV": 9.5, "1.25 eV": 15, "1.5 eV": 13, "2 eV": 12, "3 eV": 14, "5 eV": 9.9}, "colour_CIELAB": {"L*": 68, "a*": 3, "b*": -1, "C*": 3}, "sunlight_absorbed_by_an_opaque_piece_percent": 60, "daylight_through_a_10_nm_film_percent": 37, "width_of_hyperbolic_range_eV": 0.0, "absorption_of_a_small_sphere_in_water_um2_per_um3": {"400 to 700 nm": 11, "700 to 1350 nm": 4.6}, "mean_interband_ε2_from_800_to_2500_nm": 9.2}, "ground_state": {"method": "r²SCAN+rVV10", "program": "dft", "energy_above_hull_meV_per_atom": 36, "magnetic_order": "none"}, "notes_on_the_results": {"notes": ["The free electrons' plasma energy is 2.03 eV (1.9 along a, 2.2 along b and 2.0 along c). The plasmon is given for light polarised along b, where the crystal conducts best. That polarisation's ε₁ first rises through zero at 0.57 eV, but with an ε₂ of 6.4 that is too damped to count as a plasmon. The lowest zero that is sharp, or has little loss, is the plasmon at 15.19 eV.", "Up to 8 eV, the mean ε₂ of the transitions between bands has local peaks of 15 at 1.3 eV and 14 at 3.1 eV. For light polarised along b, the ε₂ of the transitions between bands is already over 1 at 0.3 eV, the lowest energy that is looked at, so no onset is given. A clear window, in which it stays under 1 just above the plasmon, is looked for only where the plasmon lies under 5 eV.", "At 633 nm, depending on the polarisation, it reflects 40% along a, 39% along b and 38% along c, a contrast of 3 points by the unrounded values.", "Between 0.5 and 5 eV, a small sphere of it in water absorbs with its most prominent peak at 0.55 eV, where its cross-section for each volume is 7.4 μm² per μm³ and ε is −1.3 + 5.6i for the polarisation that absorbs most. By 5 eV that cross-section has risen further, to 52. The sphere's plasmon needs ε₁ near −3.5 and a small ε₂."]}, "run_times": {"this_property": ["r²SCAN+rVV10 single point with independent-particle optics (8 atoms, 250 k-points, 138 bands, k·p interpolation between the k-points): 90 s on 4 vCPUs (AMD EPYC)."]}}